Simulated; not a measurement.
{"formula": "Cs2TlAlF6", "space_group": "Fm-3m", "property": "effective masses", "method": {"name": "r²SCAN without spin–orbit coupling or phonons, as the bare bands' conductivity masses, averaged over each edge's carriers at 300 K", "program": "The DFT code and BoltzTraP2 26.3.1"}, "notes": ["The distance to the next band is the least at one k-point, among the states within 0.1 eV of the edge.", "Spin–orbit coupling on its heavy atoms can change the masses markedly.", "Coordinates of k are in the reciprocal axes of the conventional cell.", "The remaining notes are on the crystal's structure and ground state.", "Without spin–orbit coupling, the gap in r²SCAN of a halide of Tl or Pb is typically about 10% too narrow.", "With spin–orbit coupling a gap in r²SCAN is usually too narrow, so it needn't be nearer the real one than the gap without."], "caution": "Some of these results are doubtful; see the notes after them.", "structure": {"cell": {"a": 9.043}, "sites": [["Cs", "8c", 0.25, 0.25, 0.25], ["Tl", "4a", 0, 0, 0], ["Al", "4b", 0.5, 0.5, 0.5], ["F", "24e", 0.2985, 0, 0]], "relaxed_in": "r²SCAN", "starting_structure": "a calculated one from the Materials Project"}, "values": {"electron_mass_mₑ": 2.4, "electron_density_of_states_mass_mₑ": 6.1, "effective_density_of_conduction_states_at_300_K_per_cm3": 3.8e+20, "conduction_bottom_at": "near k = (0.43, 0, 0)", "distance_to_the_next_conduction_band_eV": 0.03, "hole_mass_mₑ": 4.7, "hole_density_of_states_mass_mₑ": 15, "effective_density_of_valence_states_at_300_K_per_cm3": 1.5e+21, "valence_top_at": "X", "distance_to_the_next_valence_band_eV": 0.99}, "ground_state": {"method": "r²SCAN", "program": "dft", "energy_above_hull_meV_per_atom": 0, "magnetic_order": "none"}, "notes_on_the_results": {"notes": ["With spin–orbit coupling the conduction bottom is at Γ, so the electrons' masses may differ from these."], "on_the_method": {"known_error": "We have no test on bands as narrow as its holes', whose masses depend strongly on the functional, and whose real carriers often hop as small polarons."}}, "run_times": {"this_property": ["r²SCAN single point with band energies, 4 runs (10 atoms, 4×4×4 k-mesh): from 3 s (bands at 2 k-points) to 12 s (bands at 124 k-points) on 4 vCPUs (AMD EPYC), summing to 25 s.", "r²SCAN single point with band energies, 2 runs (10 atoms, 4×4×4 k-mesh, bands at 320 k-points): 6 to 8 s each on 16 vCPUs (AMD EPYC).", "BoltzTraP2, band interpolation and Boltzmann transport (10 atoms, 4 bands, 198 irreducible k-points): 4 s on 4 vCPUs (AMD EPYC).", "Together these used 5.7 vCPU-minutes."]}}